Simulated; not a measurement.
{"step": "cyclo[CH2CH2CH2CHCH]* → cyclo[CH2CH2CHCHCH]* + H*", "face": "NiAl(110)", "about": "Part of a network of reactions for the thermal atomic layer deposition of NiAl on itself. The slab was cut from the crystal at rev-vdW-DF2's lattice (a = 2.881 Å), and is 6.2 Å thick, with its lowest 50% of atoms held and Al and Ni outermost. In rev-vdW-DF2 it had the lowest surface energy of 8 endings of 5 low-index faces that aren't polar, each in its smallest cell, at chemical potentials midway between those of the film's equilibria with its two neighbouring solids. In rev-vdW-DF2's tests of this slab with Cl, CO and an adatom, a finer k-mesh than the energies' moved an energy of adsorption by up to 0.02 eV (1.2%), a wider cell (where the site was the same) by 0.01 eV (1.1%), and more held layers by 0.04 eV (2.9%), where the percentages are of those energies' mean size.", "method": "Plane-wave PAW DFT in our DFT code. rev-vdW-DF2 made the structures and vibrations, from starts that learned potentials proposed, and r²SCAN+rVV10, optB88-vdW and RPBE are single points on those structures. optB88-vdW is close kin to rev-vdW-DF2, so their agreement shows little, and RPBE has no dispersion, so it binds large fragments too weakly. A star marks what is adsorbed. Each fragment is alone in its cell on a clean face, where a film that grows is crowded and rough. Energies are electronic, with no zero-point energy unless they say so. The slab is Al32Ni32, with its lowest 32 atoms held, in a cell of 0.94 nm² by 25 Å, with a dipole correction. Its k-mesh is 2×2 shifted for structures and 3×3 for energies, which are extrapolated from a Gaussian smearing of 0.2 eV. Each energy had a search for lower electronic states. rev-vdW-DF2's also tested for a magnet, and the other methods have spin only where it found one. Wavenumbers are with the slab held still, so by the reduced mass the stretch of a bond to one of its atoms is too low, by up to about half where that atom is much the lighter. Reactants and products are each at their lowest found, and apart, from runs that aren't among those timed here. Free molecules and solids were relaxed in rev-vdW-DF2 too, in cells and meshes of their own, and each method has one cutoff for them and the slab. Atoms count as bonded within 1.22 times the sum of their covalent radii plus 0.1 Å, and hollows of different stacking aren't told apart.", "search": "The learned potential PET-MAD began 18 scans and 40 guesses with the bonds half made, and refined the lowest, which it also tried at 24 other places. Another learned potential climbed from 32 copies of the lowest tops. DFT tried 4 of the lowest paths, and a lower one may exist. Moves between sites and conformers are taken to be faster than the step. One calculator jumped between all these structures, which is the likely cause of any warning on its trajectory's energy.", "known_errors": ["Against 15 barriers of small molecules on Ru, Rh, Ir and NiAl, derived from measurements (three are those of functionals that match molecular beams, one of them RPBE), the mean absolute error was 0.41 eV (46% of the mean size) in rev-vdW-DF2, 0.50 (55%) in r²SCAN+rVV10, 0.35 (39%) in optB88-vdW and 0.16 (18%) in RPBE. On average rev-vdW-DF2 put the 7 from the gas 0.56 eV (77%) too low, the 5 splittings on the surface 0.29 eV (31%) too low and the 3 recombinations 0.28 eV (22%) too high. In rev-vdW-DF2, 29 differences between them of over 0.2 eV (0.87 on average) were 58% off, and 86% had the right sign. So rev-vdW-DF2 missed our pass mark (0.2 eV and 25%, with differences under 50% off and 85% right in sign). RPBE met it. Trends between faces are barely tested. No measured case had a halogen, a precursor or a large ligand, or was on Mo or a silicide.", "A random 162 steps were searched again on PET-MAD alone, about three times as hard and from another seed. In rev-vdW-DF2 its top was over 0.1 eV lower (about 14% of a typical barrier) in 24, and that much higher in 11. Only 10 of the lower ones were converged saddles that lead to the products, and those were at most 0.5 eV lower.", "As a test of the program alone, VASP made r²SCAN+rVV10 single points on the same structures for 1099 steps of smaller fragments without spin. Its barriers differed from our DFT code's by a mean 0.004 eV (0.6% of their mean size), and by at most 0.03."], "outcome": "The top is a saddle that was converged on DFT's forces, with a negative curvature along its mode. DFT relaxations from its two sides gave the structures before and after it. Those could stop at 0.05 eV/Å, so either may be a shelf and no true minimum.", "top_above_the_reactants_eV": {"rev-vdW-DF2": 1.11, "r²SCAN+rVV10": 1.08, "optB88-vdW": 1.24, "RPBE": 1.5, "range": "0.42 eV, 34% of their mean size (0.16 eV without RPBE)"}, "top_above_the_free_molecule_eV": {"rev-vdW-DF2": 0.59, "r²SCAN+rVV10": 0.5, "optB88-vdW": 0.65, "RPBE": 1.71, "range": "1.21 eV, 140% of their mean size (0.15 eV without RPBE)", "signs": "agree"}, "reaction_energy_eV": {"rev-vdW-DF2": 0.42, "r²SCAN+rVV10": 0.24, "optB88-vdW": 0.57, "RPBE": 0.93, "range": "0.69 eV, 128% of their mean size (0.33 eV without RPBE)", "signs": "agree"}, "rates": {"about": "By transition-state theory, at kT/h over the highest in free energy of the top and the two sides, with no tunnelling, diffusion or count of equivalent paths. Where two fragments meet, a constant is per site, and is to be multiplied by both coverages. The adsorbate's atoms vibrate harmonically on a rigid slab, with imaginary modes and those under 50 cm⁻¹ raised to that, which understates the entropy of what is loosely bound.", "°C": [200, 300, 400], "forward": {"rev-vdW-DF2_zero_point_change_to_the_top_eV": -0.2, "rev-vdW-DF2_prefactor_over_the_top_at_300_°C_per_s": "4.5e+11", "log10_rate_constant_per_s": {"rev-vdW-DF2": [1.9, 3.7, 4.9], "r²SCAN+rVV10": [2.3, 4.0, 5.2], "optB88-vdW": [0.6, 2.5, 3.9], "RPBE": [-2.2, 0.2, 2.0], "range": [4.5, 3.8, 3.2], "range_without_RPBE": [1.7, 1.5, 1.3]}}, "backward": {"rev-vdW-DF2_zero_point_change_to_the_top_eV": -0.03, "rev-vdW-DF2_prefactor_over_the_top_at_300_°C_per_s": "2.2e+13", "log10_rate_constant_per_s": {"rev-vdW-DF2": [6.2, 7.5, 8.4], "r²SCAN+rVV10": [4.7, 6.3, 7.4], "optB88-vdW": [6.5, 7.8, 8.6], "RPBE": [7.6, 8.6, 9.4], "range": [2.9, 2.3, 2.0], "range_without_RPBE": [1.8, 1.5, 1.2]}}, "from_the_gas": {"about": "Of an ideal gas that is trapped at every collision, and then either leaves or takes this step, on 15 sites a nm².", "collisions_per_site_and_s_at_10_Pa": [9800.0, 8900.0, 8200.0], "log10_chance_per_collision": {"rev-vdW-DF2": [-9.1, -8.2, -7.5], "r²SCAN+rVV10": [-8.2, -7.4, -6.9], "optB88-vdW": [-9.7, -8.7, -7.9], "RPBE": [-21.1, -18.1, -15.9], "range": [12.9, 10.7, 9.0], "range_without_RPBE": [1.5, 1.3, 1.0]}}}, "in_rev-vdW-DF2": {"apart": {"cyclo[CH2CH2CH2CHCH]*": "no bond to the slab", "cyclo[CH2CH2CHCHCH]*": "C to 1 Ni (×2); C to 1 Al", "H*": "H to 1 Al and 2 Ni"}, "along_the_path": {"before": {"eV_against_the_top_on_the_structures_mesh": -1.04, "parting_C5–H6_Å": 1.1, "bonded": "C to 1 Ni (×2)"}, "top": {"eV_against_the_top_on_the_structures_mesh": 0.0, "parting_C5–H6_Å": 1.68, "bonded": "C to 1 Ni; H to 1 Ni"}, "after": {"eV_against_the_top_on_the_structures_mesh": -0.48, "parting_C5–H6_Å": 3.04, "bonded": "C to 1 Ni; H to 1 Al and 2 Ni"}}, "at_the_top": {"bonds_to_the_slab_Å": {"C1–Ni(s)": [2.13], "H6–Ni(s)": [1.65]}, "own_bonds_Å": {"C1–C3": 1.44, "C3–C5": 1.42, "C5–C8": 1.52, "C1–C11": 1.53, "C8–C11": 1.55}, "bader_charge_e": -0.42, "bader_charges_e": {"C1": -0.13, "C3": -0.16, "C5": -0.09, "C8": 0.02, "C11": 0.04}, "work_function_eV": {"clean": 4.89, "with_it": 4.08}, "d_band_centre_of_the_bonded_atoms_when_clean_eV": -1.53, "largest_move_of_a_slab_atom_Å": 0.25, "wavenumbers_cm-1": "665i 55 67 93 163 205 237 381 454 635 692 738 756 798 833 881 896 904 968 983 1033 1049 1087 1137 1176 1227 1251 1265 1345 1381 1421 1427 2756 2907 2957 2974 3027 3062 3101", "structure_Å": "C1 0.00 0.00 2.20; H2 -0.67 0.83 2.42; C3 1.41 0.24 2.31; H4 1.85 1.24 2.29; C5 2.12 -0.94 2.66; H6 2.81 -1.56 1.26; H7 3.11 -0.89 3.12; C8 1.11 -2.02 2.98; H9 1.15 -2.86 2.25; H10 1.32 -2.50 3.95; C11 -0.26 -1.31 2.94; H12 -1.05 -1.94 2.50; H13 -0.59 -1.06 3.97; Ni(s) 0.09 0.02 0.07; Ni(s) 3.40 -2.24 -0.11"}}, "notes": ["In RPBE the reactant lies above the free molecule at this structure, so that method's rates here mean little.", "No barrier was sought between the gas and its adsorbed state."], "run_times": ["a search for a fragment's poses with the learned potential PET-MAD (77 atoms): 241 s on 16 vCPUs (AMD EPYC).", "a search for a step's saddles with the learned potential PET-MAD (77 atoms): 1,048 s on 16 vCPUs (AMD EPYC).", "rev-vdW-DF2 search for a saddle and its ends in our DFT code, with the learned potential PET-MAD choosing the steps, 2 runs (77 atoms): 244 to 553 s each on 16 vCPUs (AMD EPYC).", "rev-vdW-DF2 relaxation of a slab in our DFT code (64 atoms): 23 s on 16 vCPUs (AMD EPYC).", "rev-vdW-DF2 single point on a slab in our DFT code, with a search for lower electronic states, 3 runs (64 to 77 atoms): 12 to 166 s each on 16 vCPUs (AMD EPYC).", "r²SCAN+rVV10 single point on a slab in our DFT code, with a search for lower electronic states, 2 runs (64 to 77 atoms): 68 to 82 s each on 16 vCPUs (AMD EPYC).", "optB88-vdW single point on a slab in our DFT code, with a search for lower electronic states, 2 runs (64 to 77 atoms): 25 to 28 s each on 16 vCPUs (AMD EPYC).", "RPBE single point on a slab in our DFT code, with a search for lower electronic states, 2 runs (64 to 77 atoms): 17 to 25 s each on 16 vCPUs (AMD EPYC).", "searches for saddles and their ends with a learned potential, and not DFT (77 atoms): 19 s on one shared H100.", "rev-vdW-DF2 force constants of an adsorbate by finite differences in our DFT code, 3 runs (77 atoms): 183 to 295 s each on 16 vCPUs (AMD EPYC)."]}